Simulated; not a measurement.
{"formula": "La2NiAl4Ge2", "space_group": "I4/mmm", "property": "surface energy and work function", "of": {"face": "(1 0 3)", "termination": "La, with Al at 0.48 Å beneath it as cut"}, "method": {"name": "r²SCAN on a slab", "program": "dft", "known_error": "In our r²SCAN tests on four faces of Fe and Ni, work functions were 0.25 to 1.0 eV too low, and Fe's mean surface energy matched measurement; other magnets' are untested."}, "notes": ["The slab was started in the crystal's magnetic order, and no other was tried at the face.", "The surface stress is rough: in our test on one face of a metal, it went from 0.8 to 1.9 N/m with the mesh and the thickness.", "The slab is bare and stoichiometric. A learned potential (PET-OMat) chose its cut and starting positions, from which r²SCAN relaxed it. A reconstruction may have been missed, and no other thickness was tried.", "The remaining notes are on the crystal's structure and ground state.", "r²SCAN can give a metal moments that are too large, or that the real one lacks, and can choose the wrong order."], "structure": {"cell": {"a": 4.236, "c": 20.161}, "sites": [["La", "4e", 0, 0, 0.1861], ["Ni", "2a", 0, 0, 0], ["Al", "8g", 0, 0.5, 0.0639], ["Ge", "4e", 0, 0, 0.3503]], "relaxed_in": "r²SCAN", "starting_structure": "a guess, made by putting other elements into another crystal's structure, and relaxing or resizing it with learned potentials", "slab": {"atoms": 27, "thickness_A": 10.8, "surface_cell": {"a": 4.24, "b": 12.1, "gamma": 100.1}}}, "values": {"surface_energy_J_per_m2": 1.31, "work_function_eV": 2.84, "tensile_surface_stress_averaged_over_directions_N_per_m": 1.4, "outer_atoms_move_out_from_slab_middle_A": {"La": -0.08}}, "ground_state": {"method": "r²SCAN", "program": "dft", "energy_above_hull_meV_per_atom": 46, "magnetic_order": "ferromagnetic"}, "notes_on_the_results": {"notes": ["The cut breaks 11.9 La–Al (3.25 Å), 7.9 La–Ge (3.08 Å), 4.0 Al–Ge (2.74 Å), 4.0 La–La (3.95 Å), 4.0 Ni–Al (2.48 Å) and 2.0 Al–Al (2.58 Å) bonds per nm², besides 7.9 Al–Al (3.00 Å) contacts, for the two new faces together."]}, "run_times": {"this_property": ["The learned potential PET-OMat, first guess at the structure, which DFT may not use (9 atoms): 11 s on 4 vCPUs (AMD EPYC).", "The learned potential PET-OMat, screening and relaxations of candidate slabs, 3 runs (at most 96 atoms): from 72 s (1 face) to 4.3 min (13 faces) on 16 vCPUs (AMD EPYC), summing to 6.8 min.", "r²SCAN relaxation in a fixed cell, 3 runs (spin-polarised, cell with vacuum): from 30 s (18 atoms, 81 k-points, 6 steps) to 77 s (27 atoms, 36 k-points, 6 steps) on 16 vCPUs, summing to 3.0 min.", "r²SCAN single point, 6 runs (spin-polarised): from 24 s (18 atoms, 169 k-points, cell with vacuum) to 1.9 min (9 atoms, 1,235 k-points) on 16 vCPUs, summing to 7.2 min.", "Together these used 4.6 vCPU-hours.", "These runs were for 3 cuts of its faces together."]}}